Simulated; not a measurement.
{"reaction": "SiMe3(OiPr) → SiMe2(OiPr) + Me", "what": "Loss of Me from isopropoxytrimethylsilane as a radical, in the gas", "ligands": {"Me": "methyl", "OiPr": "isopropoxo"}, "about": "Each species is calculated as one uncharged molecule in vacuum, in its lowest form found, whatever its form in a real solid, liquid or vapour. Molecules are chosen to fill series, and some have never been made.", "series": ["Loss of Me from MMe3(OiPr) as a radical, in the gas", "Loss of X from Si(OiPr)X3 as a radical, in the gas", "Loss of Me from SiMe3Z as a radical, in the gas"], "method": {"program": "The DFT code, in Gaussian basis sets, with all electrons and scalar relativity (X2C).", "structures": "Shapes, conformers and spins were searched with the learned potential OrbMol-v2. The lowest few of each spin were then relaxed in PBE0-D3(BJ), which also gave the harmonic vibrations. That used x2c-TZVPPall on C and H, and the energies' basis on other atoms.", "energies": "Single points on those structures, each with a search for lower electronic states, in x2c-TZVPPall (quadruple zeta from K on) with added diffuse functions, and with no counterpoise correction. Open shells are unrestricted, and so is a singlet where that lowers it. Each species has the spin that is lowest in ωB97M-V, which is the main method. ωB97M(2) is a double hybrid.", "CCSD(T)": "On restricted Hartree–Fock orbitals, in x2c-TZVPPall, plus MP2's change on going to x2c-QZVPPall with added diffuse functions. Hf to Hg instead have cc-pwCVTZ-PP and cc-pwCVQZ-PP, with core potentials. The valence is correlated, with any shells just under it, and the rest is frozen. It isn't extrapolated to a complete basis.", "thermal_terms": "An ideal gas at 1 bar, of rigid rotors with PBE0-D3(BJ)'s unscaled harmonic vibrations. The entropy of modes under about 100 cm⁻¹ is damped by Grimme's formula. Only one conformer counts, so entropies and free energies of floppy molecules are rough. All the methods share these terms, and the spin–orbit shift.", "charges_and_bond_orders": "Intrinsic charges and spin populations come from the DFT code's own form of intrinsic atomic orbitals, and bond orders are Wiberg–Mayer indices in similar orbitals.", "spin_orbit_coupling": "Only degenerate radicals' first-order lowering is counted, from their PBE0 orbitals, or for a free atom from the DFT code's built-in PBE atom."}, "check_against_measurements": "On 36 measured main-group bond enthalpies (nearly all to H, halogens or alkyls, and none of them to Ga or In), ωB97M-V is off by a mean of 10 kJ/mol (3.1%), and passes the marks that were set beforehand. Its changes between like molecules are 18% off, and 40 of the 40 clear ones have the right sign. The other methods' mean errors are PBE0-D3(BJ) 4.7% on 39, r²SCAN-D4 5.4% on 39, ωB97M(2) 3.3%, CCSD(T) 3.3% on 38. Cases that the two ωB97M functionals were probably fitted to don't count for those.", "check_of_the_search": "Of 139 random reactions that were searched again, with 2.5 times the effort and other random starts, 0 of 263 species and 2 of 32 saddles came out over 4 kJ/mol lower. The largest fall in a barrier was 41 kJ/mol (13%). The reaction enthalpies moved by a mean of 0.1 kJ/mol (0.04%). That leaves out 1 whose repeat hadn't ended.", "products_less_reactants": {"enthalpy_at_298_K_kJ_per_mol": {"ωB97M-V": 399.2, "PBE0-D3(BJ)": 375.7, "r²SCAN-D4": 359.6, "ωB97M(2)": 396.1, "CCSD(T)": 388.4}, "agreement": "The 5 values agree on its sign. They span 40 kJ/mol, or 10% of ωB97M-V's.", "its_parts_kJ_per_mol": {"ωB97M-V electronic energy": 414.1, "spin–orbit shift": 0.0, "PBE0-D3(BJ) zero-point energy": -20.1, "heating to 298 K": 5.2}, "PBE0-D3(BJ)_entropy_at_298_K_J_per_mol_K": 170, "ωB97M-V_Gibbs_energy_at_1_bar_kJ_per_mol": {"298 K": 349, "500 K": 314, "700 K": 280}, "D3(BJ)_dispersion's_part_of_PBE0's_value_kJ_per_mol": 8.9}, "the_broken_bond_in_PBE0-D3(BJ)": {"ligand": "Me", "distances_Å": {"Si–C": 1.871}, "bond_order": 0.85, "relaxed_force_constant_N_per_m": 284, "ligand's_intrinsic_charge_e": -0.32, "ligand's_Bader_charge_e": -0.72, "electronic_energy_to_part_the_unrelaxed_fragments_kJ_per_mol": 427, "their_relaxation_afterwards_kJ_per_mol": {"the rest": -1, "the ligand": -37}}, "ceilings_on_the_rate": {"method": "A rough ceiling, as no path was searched: the equilibrium constant, times the rate at which the two products would rejoin if every collision of hard spheres 5 Å across did so, and at most kT/h. A barrier to rejoining, a change of spin or the need to line up makes the real rate lower, perhaps by powers of ten. It's the forward rate alone, in the high-pressure limit, so a small molecule at a reactor's pressure can be far slower, and a surface far faster. The rates aren't checked against measurements, and an error of 10 kJ/mol changes one 8-fold at 300 °C. The methods share their entropies, whose error can be tenfold too, and isn't in the spread.", "200 °C": {"log10_of_the_rate_per_s": {"ωB97M-V": -25.2, "PBE0-D3(BJ)": -22.6, "r²SCAN-D4": -20.8, "ωB97M(2)": -24.8, "CCSD(T)": -24.0}, "spread_across_methods_in_powers_of_ten": 4.4, "in_ωB97M-V": {"set_by": "the products' parting", "ΔH_kJ_per_mol": 399, "log10_of_the_prefactor_of_exp(−ΔH/RT)_per_s": 18.9}}, "300 °C": {"log10_of_the_rate_per_s": {"ωB97M-V": -17.5, "PBE0-D3(BJ)": -15.4, "r²SCAN-D4": -13.9, "ωB97M(2)": -17.2, "CCSD(T)": -16.5}, "spread_across_methods_in_powers_of_ten": 3.6, "in_ωB97M-V": {"set_by": "the products' parting", "ΔH_kJ_per_mol": 399, "log10_of_the_prefactor_of_exp(−ΔH/RT)_per_s": 18.9}}, "400 °C": {"log10_of_the_rate_per_s": {"ωB97M-V": -12.1, "PBE0-D3(BJ)": -10.3, "r²SCAN-D4": -9.0, "ωB97M(2)": -11.9, "CCSD(T)": -11.3}, "spread_across_methods_in_powers_of_ten": 3.1, "in_ωB97M-V": {"set_by": "the products' parting", "ΔH_kJ_per_mol": 398, "log10_of_the_prefactor_of_exp(−ΔH/RT)_per_s": 18.8}}}, "species": [{"species": "SiMe3(OiPr)", "name": "isopropoxytrimethylsilane", "formula": "C6H16OSi", "spin": "singlet", "starts_relaxed": {"by the learned potential": 32, "by DFT, until clearly higher": 2}, "in_PBE0-D3(BJ)": {"bonds_to_the_centre": [{"ligand": "Me", "count": 1, "distances_Å": {"Si–C": 1.861}, "bond_order": 0.88, "relaxed_force_constant_N_per_m": 298, "ligand's_intrinsic_charge_e": -0.3}, {"ligand": "Me", "count": 2, "distances_Å": {"Si–C": 1.871}, "bond_order": 0.85, "relaxed_force_constant_N_per_m": 284, "ligand's_intrinsic_charge_e": -0.32}, {"ligand": "OiPr", "count": 1, "distances_Å": {"Si–O": 1.653}, "bond_order": 0.77, "relaxed_force_constant_N_per_m": 441, "ligand's_intrinsic_charge_e": -0.46}], "angles_degrees": {"C–Si–C": [109, 111], "C–Si–O": [105, 110]}, "centre's_charge_e": {"intrinsic": 1.39, "Bader": 2.97}, "dipole_moment_D": 0.96, "highest_filled_level_eV": -7.51, "orbital_gap_eV": 7.26, "zero_point_energy_kJ_per_mol": 549.6, "entropy_at_298_K_J_per_mol_K": 453, "strongest_harmonic_infrared_bands_[cm⁻¹,km/mol]": [[855, 160], [911, 109], [1060, 219], [1161, 117], [1274, 130]], "atoms_Å": "Si 0.000 0.000 0.000; C 0.225 -1.702 -0.718; H -0.691 -2.039 -1.208; H 1.029 -1.712 -1.458; H 0.474 -2.422 0.063; C -0.456 1.234 -1.330; H 0.351 1.337 -2.060; H -0.646 2.226 -0.911; H -1.354 0.918 -1.864; C 1.556 0.573 0.866; H 1.416 1.548 1.341; H 2.383 0.670 0.159; H 1.856 -0.137 1.640; C -1.505 0.636 3.329; C -1.719 0.942 1.861; C -3.179 1.171 1.526; O -1.236 -0.144 1.088; H -0.446 0.483 3.538; H -1.868 1.454 3.955; H -2.042 -0.275 3.600; H -1.159 1.855 1.611; H -3.586 2.003 2.105; H -3.757 0.273 1.753; H -3.299 1.396 0.465"}}, {"species": "SiMe2(OiPr)", "name": "isopropoxodimethylsilicon", "formula": "C5H13OSi", "spin": "doublet", "⟨S²⟩_in_ωB97M-V": 0.751, "starts_relaxed": {"by the learned potential": 32, "by DFT, until clearly higher": 3}, "in_PBE0-D3(BJ)": {"bonds_to_the_centre": [{"ligand": "Me", "count": 1, "distances_Å": {"Si–C": 1.88}, "bond_order": 0.9, "relaxed_force_constant_N_per_m": 264, "ligand's_intrinsic_charge_e": -0.3}, {"ligand": "Me", "count": 1, "distances_Å": {"Si–C": 1.868}, "bond_order": 0.92, "relaxed_force_constant_N_per_m": 280, "ligand's_intrinsic_charge_e": -0.28}, {"ligand": "OiPr", "count": 1, "distances_Å": {"Si–O": 1.652}, "bond_order": 0.85, "relaxed_force_constant_N_per_m": 440, "ligand's_intrinsic_charge_e": -0.44}], "angles_degrees": {"C–Si–C": [111], "C–Si–O": [106, 111]}, "centre's_charge_e": {"intrinsic": 1.01, "Bader": 2.2}, "centre's_intrinsic_spin_population": 0.8, "dipole_moment_D": 0.97, "highest_filled_level_eV": -5.12, "orbital_gap_eV": 3.64, "zero_point_energy_kJ_per_mol": 451.4, "entropy_at_298_K_J_per_mol_K": 428, "strongest_harmonic_infrared_bands_[cm⁻¹,km/mol]": [[780, 63], [1056, 221], [1157, 129], [1200, 52], [3134, 94]], "atoms_Å": "Si 0.000 0.000 0.000; C -1.867 -0.077 0.201; H -2.280 -0.880 -0.411; H -2.156 -0.264 1.237; H -2.320 0.868 -0.118; C 0.481 0.415 -1.757; H 1.565 0.464 -1.863; H 0.064 1.386 -2.039; H 0.101 -0.339 -2.449; C -0.441 2.490 2.629; C 0.457 1.306 2.337; C 1.814 1.432 2.995; O 0.646 1.202 0.932; H -1.412 2.369 2.147; H -0.601 2.598 3.704; H 0.017 3.407 2.253; H -0.028 0.392 2.709; H 1.714 1.509 4.080; H 2.433 0.564 2.764; H 2.324 2.325 2.629"}}, {"species": "Me", "name": "methyl radical", "formula": "CH3", "smiles": "[CH3]", "spin": "doublet", "⟨S²⟩_in_ωB97M-V": 0.753}], "run_times": ["search over shapes, conformers and spins, with the learned potential OrbMol-v2, 3 runs (4 to 24 atoms): 14 to 91 s each on 4 vCPUs (AMD EPYC).", "PBE0-D3(BJ) relaxations and vibrations, in the DFT code, 2 runs (20 to 24 atoms): 140 to 183 s each on 8 vCPUs (AMD EPYC).", "single points in four functionals, with PBE0's charges and bond orders, in the DFT code, 2 runs (20 to 24 atoms): 88 to 117 s each on 8 vCPUs (AMD EPYC).", "PBE0-D3(BJ) relaxations and vibrations, in the DFT code (4 atoms): 14 s on 4 vCPUs (Intel Xeon).", "single points in four functionals, with PBE0's charges and bond orders, in the DFT code (4 atoms): 15 s on 4 vCPUs (AMD EPYC).", "CCSD(T) in a triple-zeta basis, and MP2 in a quadruple-zeta one, in the DFT code, 2 runs (20 to 24 atoms): 353 to 848 s each on 32 vCPUs (AMD EPYC).", "CCSD(T) in a triple-zeta basis, and MP2 in a quadruple-zeta one, in the DFT code, in which at least one calculation stopped for want of memory (20 atoms): 53 s on 16 vCPUs (AMD EPYC).", "CCSD(T) in a triple-zeta basis, and MP2 in a quadruple-zeta one, in the DFT code (4 atoms): 4 s on 4 vCPUs (AMD EPYC).", "PBE0-D3(BJ) single points of the two unrelaxed fragments, in the DFT code (20 atoms): 9 s on 8 vCPUs (AMD EPYC)."]}